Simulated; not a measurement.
{"formula": "SrCa3Hf4O12", "space_group": "Pm", "property": "point defect", "of": {"defect": "Sr on Ca's site", "site": ["Ca", "1b", 0.4986, 0.5, 0.415]}, "method": {"name": "r²SCAN supercell at one k-point, searched from several starting structures in PBEsol, corrected for its size, and set against HSE06's band edges", "program": "VASP 6.6.1, with our DFT code for the band edges and the permittivity, and pydefect 0.10.1 for the correction"}, "notes": ["O₂ is taken as no richer than at 1000 K and 1 bar, and all else is at 0 K.", "An electron that might trap itself beside it wasn't sought. Only the nearest neighbours are listed, so longer bonds may be left out. HSE06 often makes so wide a gap too narrow, by a few tenths of an eV or, in the widest, by over 2 eV, so levels may lie further from one edge or both than is given, and one just inside the true gap may be missed. The edges' error also passes into the formation energies of charged states, and of those with a shallow or localised carrier.", "The remaining notes are on the crystal's structure and ground state.", "The gap in r²SCAN is typically 20 to 30% too narrow, by our tests."], "caution": "Some of these results are doubtful; see the notes after them.", "structure": {"cell": {"a": 5.61, "b": 8.022, "c": 5.752, "beta": 89.91}, "sites": [["Sr", "1a", -0.0015, 0, -0.0039], ["Ca", "1a", 0.4754, 0, 0.5063], ["Ca", "1b", 0.4986, 0.5, 0.415], ["Ca", "1b", 0.9782, 0.5, 0.9064], ["Hf", "2c", 0.4884, 0.2531, 0.9591], ["Hf", "2c", 0.9896, 0.2522, 0.4565], ["O", "1a", 0.5664, 0, 0.9201], ["O", "1a", 0.8894, 0, 0.4405], ["O", "1b", 0.0891, 0.5, 0.4894], ["O", "1b", 0.3858, 0.5, 1.0015], ["O", "2c", 0.1965, 0.2093, 0.7491], ["O", "2c", 0.2914, 0.1982, 0.2582], ["O", "2c", 0.6947, 0.3063, 0.6648], ["O", "2c", 0.7904, 0.3024, 0.1591]], "relaxed_in": "r²SCAN", "starting_structure": "a calculated one from the Materials Project"}, "values": {"host_band_gap_eV": 6.07, "stable_charges": [0], "transition_levels": [], "formation_energy_with_fermi_level_at_valence_band_top_eV": {"0": 0.06}, "formation_energy_with_fermi_level_in_mid_gap_eV": 0.06, "growth_for_these_energies": {"favours_the_defect": "most", "chemical_potentials_from_elements_at_0_K_eV": {"Sr": -5.33, "Ca": -5.34}, "in_equilibrium_with": ["the phases into which the crystal would decompose, in its place", "solid CaHfO₃ from the Materials Project", "solid SrHfO₃ from the Materials Project"]}}, "ground_state": {"method": "r²SCAN", "program": "our DFT code", "energy_above_hull_meV_per_atom": 8, "magnetic_order": "none"}, "notes_on_the_results": {"notes": ["Charges from +2 to −2 were calculated, in a supercell of 80 atoms whose images lie 11.2 Å apart. There, at one mean-value k-point, away from Γ, VASP relaxed 19 defect structures with PBEsol, and then, with r²SCAN, the best at each charge that the defect held. A relaxation stops, often at its first step in the second functional, once it is predicted to gain under 4 meV more in the first or 8 meV in the second, and that gain is counted. One that runs out of steps may have up to 50 meV left. The size correction (after Kumagai and Oba) uses a static permittivity of 24 to 37 by axis. Of three sites it is on the one that is lowest at a charge of 0, by 0.01 and 0.04 eV in PBEsol. Its other charges were started only there, and on another site its levels may differ.", "Aligned by the mean electrostatic potential, HSE06's valence-band top lies 0.73 eV below r²SCAN's, and its conduction-band bottom 0.32 eV above r²SCAN's, whose gap is 5.02 eV with the supercell's settings. These values leave out spin–orbit coupling, which narrows the ground state's gap by 0.08 eV. Unless it is said below, a deep level stays put while those edges move, so its depth changes by that edge's shift.", "At a charge of 0, it has 8 O at 2.46 to 2.84 Å, where Ca had 8 O at 2.34 to 2.83 Å. At a charge of +1 the defect has the localised hole. 65% of its orbital is on one O, with 25% in all on four more O nearby. The first O's 2 bonds to Hf, of 2.06 Å, lengthen by 0.11 Å, its bond to Sr, of 2.46 Å, lengthens by 0.03 Å, and its bond to Ca, of 2.46 Å, lengthens by 0.19 Å.", "At a charge of +2 it or the atoms near it can rearrange, but the best such structure that was found misses being stable by 0.29 eV where it comes nearest: it has 8 O at 2.36 to 2.89 Å, where Ca had 8 O at 2.34 to 2.83 Å, and one O atom has moved 1.2 Å off its site, and two O have formed a bond of 1.53 Å.", "These energies put the crystal 8 meV per atom above its competing phases of other formulas, which is within the functional's error, so it is taken as level with them, which narrows the chemical potentials' range or fixes them.", "The following capture's numbers are only for information, and aren't settled, since the energy of one of its two charges isn't. At a charge of +1 the defect can capture an electron from the conduction-band bottom, which frees 5.36 eV. The atoms then move, by 2.8 amu^½ Å in mass-weighted distance, and give 1.11 eV to phonons, so the emission peaks at 4.25 eV. Of that relaxation, 0.38 eV is the correction for the cell's size, mostly for the ions' polarisation beyond it. The motion and its forces are only those within the cell. By the forces that set off that motion, the phonons' mean energy is 52 meV, and so the Huang–Rhys factor is 21. That makes the band 0.56 eV wide at half its height in the cold, and 0.65 eV at 300 K. The two states' parabolas cross 4.1 eV up, which is the classical barrier to capture without light. Any error in HSE06's gap passes into these energies.", "A hole traps itself beside it by 0.71 eV, and in the perfect crystal by 0.72 eV, so the defect hardly binds it, and the energy and levels at a charge of +1 aren't counted.", "These numbers aren't settled, and are only for information. With the Fermi level at the valence-band top, the formation energy came out at −0.36 eV at a charge of +2 and −0.66 eV at +1. A localised carrier's energy is from an orbital of the distorted cell without it, and moves with its band edge from r²SCAN to HSE06. Counted from the valence-band top, the runs put the level (+1/0) at 0.71 eV."], "on_the_method": {"known_error": "This sort of defect wasn't checked systematically, but donors' levels deeper than 0.1 eV were 0.4 eV from measured ones on average, and anion vacancies' 0.6 eV; formation energies were 0.5 eV off for Schottky and Frenkel pairs, nearly all in halides, and a like calculation of neutral oxygen vacancies was 0.8 eV off."}}, "run_times": {"this_property": ["Our DFT code, r²SCAN single point (20 atoms, 36 k-points): 23 s on 4 vCPUs (Intel Xeon).", "Our DFT code, HSE06 single point with band energies (20 atoms, 24 k-points, bands at 1 k-point): 90 s on 16 vCPUs (Intel Xeon).", "Our DFT code, r²SCAN single point with band energies (20 atoms, 84 k-points, bands at 4 k-points): 39 s on 4 vCPUs (Intel Xeon).", "Our DFT code, r²SCAN DFPT Γ-point phonons, permittivity and Born charges with their ground state (20 atoms, 36 k-points, further k-points of its own for the field's response): 93 s on 16 vCPUs (AMD EPYC).", "pydefect, finite-size charge corrections, 21 runs: 1 to 3 s each on 4 vCPUs (AMD EPYC), summing to 42 s.", "Its runs, timed or not, include those on the perfect crystal, and any on an element, but not those behind its hull of competing phases."]}}